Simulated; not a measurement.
{"formula": "Rb2CeAcS4", "space_group": "P2/m", "property": "effective masses", "method": {"name": "r²SCAN+rVV10 without spin–orbit coupling or phonons, as the bare bands' conductivity masses, averaged over each edge's carriers at 300 K", "program": "The DFT code and BoltzTraP2 26.3.1"}, "notes": ["A carrier's mass is the harmonic mean over directions.", "The distance to the next band is the least at one k-point, among the states within 0.1 eV of the edge.", "A density-of-states mass is that of one band with both spins which would hold as many carriers.", "Spin–orbit coupling on its heavy atoms can change the masses markedly.", "The moments are held in their order, which a real crystal may have lost at 300 K. Another order, even of nearly the same energy, can halve or double a heavy mass.", "Values are capped at 50 mₑ. A heavier mass is only rough, and the interpolation's noise can make it far too light.", "Coordinates of k are in the reciprocal axes of the conventional cell.", "The remaining notes are on the crystal's structure and ground state.", "r²SCAN leaves the 4f electron of trivalent Ce at the Fermi level, which can make an insulator a metal. A partly filled 4f shell has several states in r²SCAN, and a calculation can end in one that is up to 0.1 eV per atom above the lowest.", "r²SCAN+rVV10 can choose the wrong magnetic order, or give one to a crystal that really has none."], "caution": "Some of these results are doubtful; see the notes after them.", "structure": {"cell": {"a": 7.52, "b": 4.341, "c": 8.014, "beta": 108.22}, "sites": [["Rb", "1a", 0, 0, 0], ["Rb", "1e", 0.5, 0.5, 0], ["Ce", "1f", 0, 0.5, 0.5], ["Ac", "1g", 0.5, 0, 0.5], ["S", "2m", 0.2248, 0, 0.7006], ["S", "2n", 0.2556, 0.5, 0.2948]], "relaxed_in": "r²SCAN+rVV10", "starting_structure": "a calculated one from the Alexandria database"}, "values": {"electron_mass_mₑ": 13, "electron_masses_by_direction_mₑ": {"along b": 7.1, "at 7° from a": 13, "at 7° from the normal to the ab plane": 46}, "electron_density_of_states_mass_mₑ": 7.7, "effective_density_of_conduction_states_at_300_K_per_cm3": 5.3e+20, "conduction_bottom_at": "zone-boundary point k = (0, 0.5, 0.5)", "distance_to_the_next_conduction_band_of_its_spin_eV": 0.0, "distance_to_the_conduction_bottom_of_the_other_spin_eV": 0.14, "hole_mass_mₑ": "over 50", "hole_masses_by_direction_mₑ": {"along b": 30, "at 2° from c": "over 50", "at 2° from the normal to the bc plane": "over 50"}, "hole_density_of_states_mass_mₑ": 16, "effective_density_of_valence_states_at_300_K_per_cm3": 1.6e+21, "valence_top_at": "zone-boundary point k = (0.5, 0.5, −0.5)", "distance_to_the_next_valence_band_of_its_spin_eV": 1.94, "distance_to_the_valence_top_of_the_other_spin_eV": 1.97}, "ground_state": {"method": "r²SCAN+rVV10", "program": "dft", "energy_above_hull_meV_per_atom": 7, "magnetic_order": "ferromagnetic", "kind_of_order_is_decided_in_this_method": false}, "notes_on_the_results": {"notes": ["The valence band comes within 0.02 eV of its top at the zone-boundary point k = (0, 0.5, 0.5) too.", "Holes, whose edge lies at the zone-boundary point k = (0.5, 0.5, −0.5): 30.5 mₑ along b, 1900 at 2° from c and 2700 at 2° from the normal to the bc plane, with a harmonic mean of 89. Their band comes within 0.02 eV of that edge at the zone-boundary point k = (0, 0.5, 0.5), where the gap counts as direct. Their density-of-states mass, that of one band with both spins which would hold as many carriers as all their valleys do, is 16.1 mₑ. At the edge's own wavevector, the next band of its spin lies 2.04 eV lower. Among the states within 0.1 eV of the edge, that vertical distance falls to about 1.94 eV. The other spin's edge lies about 1.97 eV lower.", "HSE06 puts the conduction bottom at zone-boundary point k = (0.5, 0.5, −0.5), so the electrons' masses may differ from these.", "The gap of these bands, 0.96 eV, is well under HSE06's, 3.19, so their edges may be other states than the real ones, or have other shapes.", "The conduction band may be cerium's 4f, which r²SCAN misplaces.", "The remaining notes are on the crystal's structure and ground state.", "The magnetic order is undecided, since the lowest states are too close to rank with confidence.", "The gap depends on the order: in r²SCAN+rVV10 and on the same k-points, another state, with opposed spins and no net moment, has a gap that is 0.10 eV wider.", "Beside the open 4f shell of trivalent Ce, the gap in r²SCAN+rVV10 usually opens at the 4f levels, and one of this size was typically a third of HSE06's in our tests."], "on_the_method": {"known_error": "We have no test on magnets or on bands as narrow as its electrons' and holes', whose masses depend strongly on the functional, and whose real carriers often hop as small polarons."}}, "run_times": {"this_property": ["r²SCAN+rVV10 single point with band energies, 6 runs (8 atoms, 168 k-points, spin-polarised): from 45 s (bands at 5 k-points) to 95 s (bands at 320 k-points) on 16 vCPUs, summing to 6.8 min.", "BoltzTraP2, band interpolation and Boltzmann transport (8 atoms, 8 bands, 582 irreducible k-points): 25 s on 4 vCPUs (AMD EPYC).", "Together these used 1.8 vCPU-hours."]}}